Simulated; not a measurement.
{"material": "amorphous SiO₂/largely crystalline HfO₂ with an oxide layer of 75% Ca and 25% La", "family": "dipole layers between amorphous silica and largely crystalline hafnia", "design": {"dopant": "La", "codopant": "Ca", "share": 75}, "added_cations_1e14_per_cm2": {"Ca": 5.44, "La": 1.81}, "method": "Learned potentials made this structure. NEP89 quenched the two films, and PET-MAD relaxed them, and then, with every mass set to 25 u, melted the middle of the stack at 5000 K, held it at 3200 K for 4.5 ps, cooled it to 1400 K in 9 ps and then to 100 K, and relaxed it. r²SCAN at 500 eV (PAW, Γ point, dipole correction) then relaxed it for up to 12 steps, towards 0.12 eV/Å. Atoms tagged 0 stayed where the potentials put them, and those tagged 2 moved as one body. The undoped stacks' and crystalline oxides' values were calculated beforehand in the DFT code, with the same PAW files. A threshold shift is the vacuum step of a blank, which is the same stack with a layer of HfO₂, less this stack's.", "check_against_measurements": "This method missed its check: for six elements, differences between mean shifts were 0.32 V off, where 0.25 was allowed and predicting no change gives 0.44. That supports a large change's direction, and not its size. The other quantities are unchecked. No measured shift was compared for Ca.", "limits": "There is no silicon channel, gate metal or fixed charge, and the layer was put at the interface by hand. The potentials have no explicit long-range electrostatics. PET-MAD's energies favour large dipoles more than r²SCAN's do, so it probably exaggerates differences between layers. The slab's free faces can set its gap. The melt's height is fixed by an assumed volume for each oxide, which the added thickness mostly repeats.", "note": "This is one small glass. Its step scatters from glass to glass by 0.6 to 1.2 V, depending on the layer, so only the mean of many is a prediction. A state's shares are as the DFT code divides it among the atoms, and another division would give other shares.", "zero_of_the_shifts": "The blank only adds HfO₂ to HfO₂, which should shift nothing, yet its vacuum step lies 0.26 ± 0.05 V from that of the stack with no layer, for an unknown cause. So the zero of these shifts is unsure by about that much, and those from the blank were mostly more negative than the measured ones.", "threshold_shift_of_all_cells_V": {"mean": -0.811, "standard_error": 0.077, "cells": 128, "mean_from_the_stack_with_no_layer": -0.547}, "r2SCAN": {"vacuum_step_hafnia_less_silica_eV": 0.24, "slab_gap_eV": 3.533, "highest_filled_state_shares": {"O": 0.94, "Si": 0.01, "Hf": 0.03, "La": 0.01, "Ca": 0.01}, "lowest_empty_state_shares": {"O": 0.63, "Si": 0.35, "Hf": 0.0, "La": 0.0, "Ca": 0.02}, "threshold_shift_V": -1.591, "largest_force_left_eV_per_angstrom": 0.073, "dopants": {"Ca": {"effective_coordination_number": 4.5, "oxygen_bond_angstrom": 2.306, "share_of_its_oxygens_on_Si": 0.56, "share_of_its_oxygens_on_Hf": 0.6}, "La": {"effective_coordination_number": 5.75, "oxygen_bond_angstrom": 2.426, "share_of_its_oxygens_on_Si": 0.4, "share_of_its_oxygens_on_Hf": 0.9}}, "Si_O_Si_bridges": 38, "oxygens_on_one_Si": 19, "O_O_bonds": 0}, "structure_from_the_learned_potentials": {"cell_angstrom": [10.5, 10.5, 29.0], "elements": "O O O O Si O O Si O Si O Si O O O O O Si Si O O Si Si Si O Si O O O Si O O O Si Si O O O Si O Si O O Si O Si O O Si O O O O O Si O O O O O O Si O Si Si O O O Si O O Si O O Hf O O O O O Hf O Hf Hf O O O Hf Hf O Hf Hf O O Hf Hf O O O O O O O O O Hf O O Hf Hf O O O O O O O Hf O O O Hf Hf Hf O Hf Hf O O O Hf O O O Hf O O O Hf O Hf O Hf O La Ca Ca O O Ca O O O O O O Ca La O Ca Ca", "tags": "11101010110011101010101001111111010100000111000000000001100111001111000111221212221211212222211111112212122121221211212111211122221221122111212211111111111111111", "positions_angstrom": [[3.193, 3.76, 11.856], [7.575, 8.284, 9.833], [1.281, 8.832, 14.976], [5.884, 2.443, 5.7], [3.587, 1.501, 15.056], [0.564, 1.267, 5.615], [8.038, 2.019, 10.05], [8.22, 1.629, 8.5], [8.625, 5.987, 9.707], [3.873, 3.505, 10.41], [4.979, 0.571, 7.466], [3.121, 4.092, 7.883], [7.985, 4.184, 11.891], [0.318, 9.139, 9.941], [0.491, 10.419, 12.981], [8.508, 2.124, 5.461], [5.113, 1.962, 15.223], [9.2, 8.319, 6.078], [1.517, 8.693, 9.12], [8.0, 7.351, 5.472], [5.695, 0.812, 10.14], [5.835, 0.018, 8.719], [6.659, 7.806, 11.138], [1.862, 1.843, 8.978], [3.276, 1.653, 5.832], [4.402, 7.814, 9.262], [9.445, 2.104, 12.585], [3.405, 4.709, 9.378], [4.94, 4.289, 13.811], [9.118, 4.779, 16.31], [10.06, 5.844, 11.986], [5.356, 7.822, 14.566], [7.012, 6.582, 7.749], [3.399, 4.139, 13.467], [3.934, 6.487, 6.37], [2.922, 8.321, 9.786], [9.583, 1.3, 7.697], [5.411, 6.386, 5.676], [4.66, 1.943, 6.65], [0.157, 7.94, 5.428], [6.974, 6.236, 6.147], [9.389, 8.534, 14.05], [3.239, 2.093, 9.868], [8.636, 5.62, 11.371], [1.915, 0.639, 7.886], [9.534, 1.0, 6.094], [1.792, 3.168, 8.015], [2.84, 7.321, 5.511], [8.152, 7.243, 8.709], [7.395, 0.229, 8.312], [2.162, 9.77, 5.625], [4.149, 7.168, 7.812], [7.429, 4.682, 5.829], [3.195, 5.057, 6.595], [1.643, 8.293, 6.008], [6.788, 1.915, 12.248], [5.244, 7.174, 10.493], [9.048, 9.944, 5.827], [7.467, 2.858, 7.742], [5.896, 7.436, 18.419], [5.5, 3.382, 10.444], [8.086, 2.86, 12.892], [4.41, 3.12, 7.739], [1.981, 0.748, 6.241], [6.494, 2.132, 10.686], [0.761, 1.607, 10.116], [5.292, 9.073, 8.889], [3.61, 0.031, 14.324], [7.337, 3.072, 6.134], [9.196, 7.953, 7.681], [1.437, 8.235, 7.605], [0.014, 9.742, 14.386], [2.983, 7.392, 16.757], [9.11, 0.788, 18.136], [2.244, 0.534, 23.144], [0.492, 6.932, 23.568], [7.81, 5.905, 19.694], [2.247, 9.78, 21.559], [9.186, 3.354, 17.19], [5.745, 9.788, 21.556], [9.243, 0.535, 23.142], [5.744, 7.261, 21.757], [9.566, 9.878, 19.395], [5.744, 0.538, 23.14], [3.738, 8.632, 19.87], [4.224, 0.692, 19.402], [5.744, 2.011, 21.75], [7.331, 8.272, 14.325], [7.495, 8.374, 22.04], [7.495, 4.492, 23.513], [5.744, 5.787, 23.145], [0.496, 3.12, 22.042], [3.995, 4.491, 23.516], [7.431, 3.136, 19.872], [5.168, 7.295, 16.447], [2.226, 4.381, 19.35], [7.578, 8.834, 19.78], [7.297, 7.705, 16.288], [2.178, 3.479, 17.616], [2.809, 2.667, 14.142], [0.494, 4.49, 23.513], [9.245, 7.256, 21.747], [2.01, 9.528, 17.882], [7.497, 6.934, 23.567], [6.536, 0.522, 18.416], [7.495, 3.124, 22.039], [2.244, 7.253, 21.754], [1.09, 5.88, 18.497], [3.993, 8.372, 22.044], [5.983, 3.933, 15.516], [7.495, 9.742, 23.515], [0.493, 9.74, 23.51], [6.102, 3.058, 17.409], [2.244, 2.003, 21.752], [4.11, 3.37, 19.873], [9.532, 8.537, 17.993], [3.992, 6.933, 23.572], [2.428, 10.39, 19.652], [9.245, 2.006, 21.752], [4.827, 5.33, 16.414], [4.733, 9.306, 17.084], [2.178, 7.473, 18.73], [3.994, 3.124, 22.041], [2.883, 9.435, 16.067], [7.111, 10.119, 14.692], [8.999, 4.349, 19.303], [2.244, 5.784, 23.145], [5.744, 4.539, 21.558], [3.994, 1.683, 23.568], [3.996, 9.742, 23.517], [5.697, 2.206, 19.109], [7.493, 1.685, 23.565], [9.242, 9.784, 21.557], [0.779, 8.584, 19.958], [5.536, 9.419, 19.047], [9.245, 4.533, 21.556], [0.494, 1.681, 23.571], [0.354, 3.564, 19.87], [8.013, 7.349, 18.217], [10.411, 5.089, 15.421], [9.244, 5.786, 23.139], [3.432, 6.032, 19.345], [0.495, 8.37, 22.039], [2.246, 4.532, 21.56], [7.744, 1.094, 16.34], [9.719, 0.173, 11.192], [1.122, 2.082, 12.489], [6.542, 8.98, 12.214], [9.114, 5.707, 17.67], [5.548, 5.499, 19.571], [7.619, 2.866, 14.432], [10.042, 0.371, 15.472], [2.396, 5.269, 13.94], [2.694, 1.048, 16.333], [0.702, 0.78, 19.551], [7.655, 5.059, 15.667], [2.165, 5.236, 16.23], [0.58, 1.775, 17.325], [7.478, 6.676, 11.975], [5.568, 0.201, 13.266], [0.465, 6.611, 13.781]]}, "structure_after_r2SCAN": {"cell_angstrom": [10.5, 10.5, 29.0], "elements": "O O O O Si O O Si O Si O Si O O O O O Si Si O O Si Si Si O Si O O O Si O O O Si Si O O O Si O Si O O Si O Si O O Si O O O O O Si O O O O O O Si O Si Si O O O Si O O Si O O Hf O O O O O Hf O Hf Hf O O O Hf Hf O Hf Hf O O Hf Hf O O O O O O O O O Hf O O Hf Hf O O O O O O O Hf O O O Hf Hf Hf O Hf Hf O O O Hf O O O Hf O O O Hf O Hf O Hf O La Ca Ca O O Ca O O O O O O Ca La O Ca Ca", "tags": "11101010110011101010101001111111010100000111000000000001100111001111000111221212221211212222211111112212122121221211212111211122221221122111212211111111111111111", "positions_angstrom": [[3.27, 3.868, 11.806], [7.548, 8.328, 9.734], [1.552, 9.094, 14.778], [5.884, 2.443, 5.7], [3.794, 1.964, 14.969], [0.564, 1.267, 5.615], [8.063, 2.046, 10.034], [8.22, 1.629, 8.5], [8.682, 6.034, 9.674], [3.918, 3.55, 10.369], [4.979, 0.571, 7.466], [3.121, 4.092, 7.883], [8.103, 4.297, 11.776], [0.296, 9.045, 9.975], [0.877, 10.683, 12.773], [8.508, 2.124, 5.461], [5.343, 2.34, 15.045], [9.2, 8.319, 6.078], [1.483, 8.558, 9.158], [8.0, 7.351, 5.472], [5.717, 0.866, 10.117], [5.835, 0.018, 8.719], [6.714, 7.89, 11.088], [1.862, 1.843, 8.978], [3.276, 1.653, 5.832], [4.39, 7.784, 9.288], [9.538, 2.184, 12.46], [3.431, 4.75, 9.343], [5.16, 4.616, 13.557], [9.395, 5.213, 15.994], [10.184, 6.001, 11.883], [5.578, 8.448, 14.35], [7.012, 6.582, 7.749], [3.594, 4.497, 13.325], [3.934, 6.487, 6.37], [2.874, 8.142, 9.826], [9.583, 1.3, 7.697], [5.411, 6.386, 5.676], [4.66, 1.943, 6.65], [0.157, 7.94, 5.428], [6.974, 6.236, 6.147], [9.685, 8.918, 13.725], [3.234, 2.14, 9.88], [8.744, 5.738, 11.333], [1.915, 0.639, 7.886], [9.534, 1.0, 6.094], [1.792, 3.168, 8.015], [2.84, 7.321, 5.511], [8.152, 7.243, 8.709], [7.395, 0.229, 8.312], [2.162, 9.77, 5.625], [4.149, 7.168, 7.812], [7.429, 4.682, 5.829], [3.195, 5.057, 6.595], [1.643, 8.293, 6.008], [6.853, 2.048, 12.221], [5.302, 7.191, 10.498], [9.048, 9.944, 5.827], [7.467, 2.858, 7.742], [6.211, 7.895, 18.145], [5.538, 3.425, 10.379], [8.202, 2.977, 12.762], [4.41, 3.12, 7.739], [1.981, 0.748, 6.241], [6.526, 2.176, 10.661], [0.748, 1.631, 10.085], [5.156, 9.136, 8.956], [3.651, 0.552, 14.134], [7.337, 3.072, 6.134], [9.196, 7.953, 7.681], [1.437, 8.235, 7.605], [0.352, 10.06, 14.181], [3.311, 7.81, 16.518], [9.427, 1.264, 17.897], [2.581, 0.987, 22.835], [0.829, 7.385, 23.259], [8.142, 6.361, 19.402], [2.585, 10.234, 21.251], [9.468, 3.807, 16.897], [6.082, 10.241, 21.247], [9.58, 0.988, 22.833], [6.082, 7.714, 21.448], [9.897, 10.319, 19.102], [6.081, 0.991, 22.832], [4.06, 9.074, 19.573], [4.573, 1.137, 19.165], [6.081, 2.464, 21.442], [7.645, 8.607, 14.072], [7.833, 8.828, 21.731], [7.832, 4.945, 23.204], [6.081, 6.24, 22.836], [0.833, 3.573, 21.733], [4.333, 4.944, 23.208], [7.776, 3.593, 19.565], [5.444, 7.761, 16.208], [2.566, 4.82, 19.057], [7.908, 9.287, 19.492], [7.587, 8.051, 15.993], [2.527, 3.96, 17.31], [2.949, 3.184, 14.208], [0.832, 4.943, 23.204], [9.582, 7.709, 21.438], [2.269, 9.894, 17.634], [7.835, 7.388, 23.258], [6.853, 0.963, 18.142], [7.832, 3.577, 21.73], [2.582, 7.706, 21.445], [1.39, 6.314, 18.221], [4.33, 8.826, 21.735], [6.255, 4.333, 15.27], [7.832, 10.195, 23.206], [0.83, 10.193, 23.202], [6.406, 3.519, 17.153], [2.582, 2.456, 21.443], [4.44, 3.814, 19.567], [9.805, 9.018, 17.659], [4.33, 7.386, 23.263], [2.774, 10.833, 19.348], [9.583, 2.459, 21.444], [5.161, 5.794, 16.113], [5.008, 9.768, 16.835], [2.483, 7.898, 18.486], [4.331, 3.577, 21.733], [3.132, 9.841, 15.857], [7.497, 10.467, 14.383], [9.333, 4.808, 18.996], [2.581, 6.237, 22.836], [6.081, 4.992, 21.249], [4.331, 2.136, 23.259], [4.333, 10.194, 23.208], [6.03, 2.649, 18.848], [7.831, 2.138, 23.257], [9.579, 10.237, 21.248], [1.078, 9.012, 19.667], [5.863, 9.871, 18.805], [9.583, 4.986, 21.247], [0.832, 2.134, 23.262], [0.684, 3.987, 19.535], [8.322, 7.794, 17.934], [10.712, 5.499, 15.13], [9.581, 6.239, 22.83], [3.761, 6.463, 19.06], [0.833, 8.822, 21.73], [2.584, 4.985, 21.252], [8.05, 1.436, 16.094], [9.818, 0.195, 11.244], [1.249, 2.319, 12.393], [6.712, 9.164, 12.038], [9.395, 6.165, 17.332], [5.88, 5.917, 19.255], [7.836, 3.138, 14.308], [10.416, 0.732, 15.225], [2.691, 5.753, 13.654], [3.021, 1.442, 16.297], [1.054, 1.22, 19.255], [7.96, 5.45, 15.275], [2.419, 5.716, 15.965], [0.873, 2.285, 17.099], [7.604, 6.822, 11.941], [5.64, 0.26, 13.248], [0.749, 6.986, 13.49]]}, "run_times": ["melt and quench of 2 cells with the learned potential PET-MAD, 64 runs (161 atoms): 1,942 to 5,912 s each on 4 vCPUs (AMD EPYC, Intel Xeon).", "r²SCAN relaxation, 128 runs (161 atoms): 113 to 760 s each on 16 vCPUs (AMD EPYC, Intel Xeon).", "HSE06 single point, 4 runs (161 atoms): 579 to 783 s each on 16 vCPUs (AMD EPYC, Intel Xeon)."]}